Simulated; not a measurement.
{"formula": "TaFePd6", "space_group": "P4/mmm", "property": "Bader charges", "method": {"name": "r²SCAN, with Bader's analysis of the density", "program": "our DFT code", "known_error": "In our tests on over 100 crystals, our DFT code's and VASP's mean charges of an element differed by 0.01 e in the median, and by about 0.3 e at most, in perchlorates, where our DFT code's match a calculation with all the electrons."}, "notes": ["A Bader charge is not an oxidation state: in a salt it's usually smaller, and in an alloy it also counts how the atoms share the space.", "Our own script averages the atoms' charges, and gives any maximum of the density on a bond between two like atoms of a non-metal or metalloid to those atoms.", "Electrons between the atoms, as in an electride, count as an atom's unless the density has a maximum there.", "The values leave out spin–orbit coupling.", "The remaining notes are on the crystal's structure and ground state.", "r²SCAN can give a metal moments that are too large, or that the real one lacks, and can choose the wrong order."], "values": {"mean_charges_e": {"Ta": 1.63, "Fe": 0.81, "Pd": -0.41}, "mean_basin_volumes_Å3": {"Ta": 12.8, "Fe": 11.2, "Pd": 15.7}}, "structure": {"cell": {"a": 5.521, "c": 3.884}, "sites": [["Ta", "1a", 0, 0, 0], ["Fe", "1c", 0.5, 0.5, 0], ["Pd", "2f", 0, 0.5, 0], ["Pd", "4k", 0.2491, 0.2491, 0.5]], "relaxed_in": "r²SCAN", "starting_structure": "a calculated one from the Alexandria database"}, "ground_state": {"method": "r²SCAN", "program": "our DFT code", "energy_above_hull_meV_per_atom": 0, "magnetic_order": "antiferromagnetic"}, "run_times": {"this_property": ["Our DFT code, r²SCAN single point with Bader charges (16 atoms, 8×8×8 k-mesh, spin-polarised): 34 s on 16 vCPUs (AMD EPYC)."]}}